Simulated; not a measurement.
{"material": "amorphous Hf₀.₉La₀.₁O₁.₆₇N₀.₁₉ on GaN", "family": "amorphous insulators on GaN and silicon carbide", "design": {"channel": "GaN", "host": "Hf", "guest": "La", "share": 0.1, "nitrogen": 0.1}, "what": "one periodic stack of amorphous Hf₀.₉La₀.₁O₁.₆₇N₀.₁₉ and GaN(0001), with two interfaces", "formula": "Ga120Hf33La4H18N128O69", "method": "Quenched from the melt with the learned potential PET-MAD, and partly relaxed in r²SCAN with the channel's inner planes held. The barriers use this stack's line-up, HSE06 edges for the channel, and dielectric-dependent PBE0 edges for the vibrating glass. The channel is two mirrored halves, whose backs are capped with hydrogen and face each other across a gap.", "check_against_measurements": {"summary": "Barriers for holes were compared with 18 photoemission values from three groups, mostly of simple oxides on GaN. A change of insulator within one group's values was 0.63 eV off, against 1.03 eV for predicting no change, but among the metal oxides alone it was hardly better than predicting no change. Barriers for electrons failed the same check (1.6 eV off, no better than no change), and oxynitrides, the interface's own dipole and the other properties are unchecked.", "properties": {"barrier for holes": {"bar": "missed, with an error in a change of 0.63 eV, where 0.5 was allowed and predicting no change gives 1.03", "least_change_taken_as_resolved": "0.65 eV"}}, "failed": {"barrier for electrons": "an error in a change of 1.63 eV, against a bar of 0.50 and 1.60 for predicting no change"}}, "known_limit": "Against 12 measured cases on GaN and SiC, ten of this method's conduction edges were within about 0.8 eV, as often high as low. MgO's was about 3 eV too low, and that of an oxide of Al and Ti 1.5 eV too high. So a change in the barrier for electrons between insulators was no better than predicting none.", "caveats": ["By our own rule, a cell is partly crystallised if its cations' strongest Bragg peak is over half a perfect crystal's. Glassy ones have 0.15 to 0.4 of it, and some lie between.", "The hybrid's gaps of these glasses can miss those of real films by about 2 eV either way. Silica's is 9.9 eV against a measured 8.9 (Afanas'ev and Stesmans, 2000), and MgO's barriers on GaN are 2.3 eV for holes and 0.1 for electrons, against a measured 1.2 and 2.8 (Supardan and colleagues, 2019)."], "against_photoemission": "This very pair wasn't compared. In the check's HfO₂ on GaN, the barrier for holes is 0.31 eV above the median of 2 series of measurements (whose values span 1.3 eV). Nitrogen moves the valence edge, and this design may miss by another amount.", "quench_ps": 13.8, "partly_crystallised": false, "strongest_bragg_peak_of_the_cations": 0.255, "barriers_ev": {"electrons": 2.07, "holes": -0.121}, "r2scan_gap_at_one_k_point_ev": 1.8, "largest_force_left_ev_angstrom": 0.103, "structure_from_learned_potential": {"lattice_angstrom": [[9.567, 5.524, 0.0], [-9.567, 5.524, 0.0], [0.0, 0.0, 45.588]], "sites_fractional": [["Ga", 0.9987, 0.4974, 0.6182], ["Ga", 0.1636, 0.8322, 0.6174], ["Ga", 0.007, 0.0035, 0.6127], ["Ga", 0.1655, 0.3319, 0.6186], ["Ga", 0.3331, 0.6652, 0.6088], ["Ga", 0.3355, 0.1687, 0.6145], ["Ga", 0.5048, 0.4985, 0.6156], ["Ga", 0.6692, 0.8302, 0.6144], ["Ga", 0.4923, 0.9959, 0.6178], ["Ga", 0.6674, 0.3282, 0.6133], ["Ga", 0.8327, 0.6661, 0.6135], ["Ga", 0.8303, 0.1622, 0.6128], ["N", 0.1653, 0.6651, 0.6023], ["N", 0.3291, 0.9962, 0.602], ["N", 0.1703, 0.1729, 0.6003], ["N", 0.3343, 0.4976, 0.603], ["N", 0.5011, 0.8333, 0.6024], ["N", 0.5035, 0.3346, 0.6001], ["N", 0.6658, 0.6645, 0.6001], ["N", 0.8345, 0.9963, 0.6002], ["N", 0.6603, 0.1576, 0.6004], ["N", 0.8355, 0.4982, 0.6015], ["N", 0.0015, 0.8329, 0.6009], ["N", 0.0006, 0.3335, 0.6028], ["Ga", 0.1644, 0.6666, 0.5583], ["Ga", 0.3328, 0.9994, 0.559], ["Ga", 0.1676, 0.1682, 0.5582], ["Ga", 0.3333, 0.4973, 0.5584], ["Ga", 0.5019, 0.8356, 0.5581], ["Ga", 0.5004, 0.3335, 0.5579], ["Ga", 0.6665, 0.6661, 0.5579], ["Ga", 0.8338, 0.9994, 0.5578], ["Ga", 0.6652, 0.1652, 0.558], ["Ga", 0.8338, 0.4994, 0.5585], ["Ga", 0.0006, 0.8335, 0.5582], ["Ga", 0.001, 0.3341, 0.5592], ["N", 0.0, 0.5, 0.5445], ["N", 0.1667, 0.8333, 0.5445], ["N", 0.0, 0.0, 0.5445], ["N", 0.1667, 0.3333, 0.5445], ["N", 0.3333, 0.6667, 0.5445], ["N", 0.3333, 0.1667, 0.5445], ["N", 0.5, 0.5, 0.5445], ["N", 0.6667, 0.8333, 0.5445], ["N", 0.5, 0.0, 0.5445], ["N", 0.6667, 0.3333, 0.5445], ["N", 0.8333, 0.6667, 0.5445], ["N", 0.8333, 0.1667, 0.5445], ["Ga", 0.0, 0.5, 0.5015], ["Ga", 0.1667, 0.8333, 0.5015], ["Ga", 0.0, 0.0, 0.5015], ["Ga", 0.1667, 0.3333, 0.5015], ["Ga", 0.3333, 0.6667, 0.5015], ["Ga", 0.3333, 0.1667, 0.5015], ["Ga", 0.5, 0.5, 0.5015], ["Ga", 0.6667, 0.8333, 0.5015], ["Ga", 0.5, 0.0, 0.5015], ["Ga", 0.6667, 0.3333, 0.5015], ["Ga", 0.8333, 0.6667, 0.5015], ["Ga", 0.8333, 0.1667, 0.5015], ["N", 0.1667, 0.6667, 0.4875], ["N", 0.3333, 1.0, 0.4875], ["N", 0.1667, 0.1667, 0.4875], ["N", 0.3333, 0.5, 0.4875], ["N", 0.5, 0.8333, 0.4875], ["N", 0.5, 0.3333, 0.4875], ["N", 0.6667, 0.6667, 0.4875], ["N", 0.8333, 1.0, 0.4875], ["N", 0.6667, 0.1667, 0.4875], ["N", 0.8333, 0.5, 0.4875], ["N", 0.0, 0.8333, 0.4875], ["N", 1.0, 0.3333, 0.4875], ["Ga", 0.1667, 0.6667, 0.4445], ["Ga", 0.3333, 1.0, 0.4445], ["Ga", 0.1667, 0.1667, 0.4445], ["Ga", 0.3333, 0.5, 0.4445], ["Ga", 0.5, 0.8333, 0.4445], ["Ga", 0.5, 0.3333, 0.4445], ["Ga", 0.6667, 0.6667, 0.4445], ["Ga", 0.8333, 1.0, 0.4445], ["Ga", 0.6667, 0.1667, 0.4445], ["Ga", 0.8333, 0.5, 0.4445], ["Ga", 0.0, 0.8333, 0.4445], ["Ga", 1.0, 0.3333, 0.4445], ["N", 0.0, 0.5, 0.4305], ["N", 0.1667, 0.8333, 0.4305], ["N", 0.0, 0.0, 0.4305], ["N", 0.1667, 0.3333, 0.4305], ["N", 0.3333, 0.6667, 0.4305], ["N", 0.3333, 0.1667, 0.4305], ["N", 0.5, 0.5, 0.4305], ["N", 0.6667, 0.8333, 0.4305], ["N", 0.5, 0.0, 0.4305], ["N", 0.6667, 0.3333, 0.4305], ["N", 0.8333, 0.6667, 0.4305], ["N", 0.8333, 0.1667, 0.4305], ["Ga", 0.0, 0.5, 0.3876], ["Ga", 0.1667, 0.8333, 0.3876], ["Ga", 0.0, 0.0, 0.3876], ["Ga", 0.1667, 0.3333, 0.3876], ["Ga", 0.3333, 0.6667, 0.3876], ["Ga", 0.3333, 0.1667, 0.3876], ["Ga", 0.5, 0.5, 0.3876], ["Ga", 0.6667, 0.8333, 0.3876], ["Ga", 0.5, 0.0, 0.3876], ["Ga", 0.6667, 0.3333, 0.3876], ["Ga", 0.8333, 0.6667, 0.3876], ["Ga", 0.8333, 0.1667, 0.3876], ["N", 0.1667, 0.6667, 0.3735], ["N", 0.3333, 1.0, 0.3735], ["N", 0.1667, 0.1667, 0.3735], ["N", 0.3333, 0.5, 0.3735], ["N", 0.5, 0.8333, 0.3735], ["N", 0.5, 0.3333, 0.3735], ["N", 0.6667, 0.6667, 0.3735], ["N", 0.8333, 1.0, 0.3735], ["N", 0.6667, 0.1667, 0.3735], ["N", 0.8333, 0.5, 0.3735], ["N", 0.0, 0.8333, 0.3735], ["N", 1.0, 0.3333, 0.3735], ["H", 0.3333, 1.0, 0.3512], ["H", 0.1667, 0.1667, 0.3512], ["H", 0.3333, 0.5, 0.3512], ["H", 0.5, 0.8333, 0.3512], ["H", 0.6667, 0.6667, 0.3512], ["H", 0.6667, 0.1667, 0.3512], ["H", 0.8333, 0.5, 0.3512], ["H", 0.0, 0.8333, 0.3512], ["H", 1.0, 0.3333, 0.3512], ["Ga", 0.9917, 0.4966, 0.0007], ["Ga", 0.1595, 0.8324, 0.0001], ["Ga", 0.0018, 0.0039, 0.9994], ["Ga", 0.1675, 0.3345, 0.0029], ["Ga", 0.3248, 0.6606, 0.0007], ["Ga", 0.334, 0.1694, 0.9991], ["Ga", 0.4958, 0.4977, 1.0], ["Ga", 0.6634, 0.8311, 0.0071], ["Ga", 0.4897, 0.991, 0.9982], ["Ga", 0.662, 0.3343, 0.0003], ["Ga", 0.8313, 0.6704, 0.9984], ["Ga", 0.8314, 0.1656, 0.9968], ["N", 0.1599, 0.6661, 0.0143], ["N", 0.3286, 0.9987, 0.0132], ["N", 0.1663, 0.1662, 0.0146], ["N", 0.3335, 0.502, 0.0154], ["N", 0.4942, 0.8287, 0.014], ["N", 0.4971, 0.3325, 0.015], ["N", 0.6644, 0.6652, 0.0144], ["N", 0.8321, 0.0004, 0.0128], ["N", 0.6621, 0.1621, 0.012], ["N", 0.8278, 0.5023, 0.0135], ["N", 0.9973, 0.8361, 0.0141], ["N", 0.9943, 0.3286, 0.014], ["Ga", 0.1655, 0.6667, 0.0571], ["Ga", 0.3327, 0.0003, 0.0564], ["Ga", 0.1674, 0.1663, 0.0572], ["Ga", 0.3341, 0.5006, 0.0576], ["Ga", 0.4977, 0.833, 0.0577], ["Ga", 0.4994, 0.3327, 0.0571], ["Ga", 0.6667, 0.6646, 0.0576], ["Ga", 0.8354, 0.0024, 0.0571], ["Ga", 0.6663, 0.166, 0.0558], ["Ga", 0.8325, 0.5005, 0.0566], ["Ga", 0.9999, 0.8336, 0.0568], ["Ga", 0.9988, 0.3324, 0.0569], ["N", 0.0, 0.5, 0.071], ["N", 0.1667, 0.8333, 0.071], ["N", 0.0, 0.0, 0.071], ["N", 0.1667, 0.3333, 0.071], ["N", 0.3333, 0.6667, 0.071], ["N", 0.3333, 0.1667, 0.071], ["N", 0.5, 0.5, 0.071], ["N", 0.6667, 0.8333, 0.071], ["N", 0.5, 0.0, 0.071], ["N", 0.6667, 0.3333, 0.071], ["N", 0.8333, 0.6667, 0.071], ["N", 0.8333, 0.1667, 0.071], ["Ga", 0.0, 0.5, 0.1139], ["Ga", 0.1667, 0.8333, 0.1139], ["Ga", 0.0, 0.0, 0.1139], ["Ga", 0.1667, 0.3333, 0.1139], ["Ga", 0.3333, 0.6667, 0.1139], ["Ga", 0.3333, 0.1667, 0.1139], ["Ga", 0.5, 0.5, 0.1139], ["Ga", 0.6667, 0.8333, 0.1139], ["Ga", 0.5, 0.0, 0.1139], ["Ga", 0.6667, 0.3333, 0.1139], ["Ga", 0.8333, 0.6667, 0.1139], ["Ga", 0.8333, 0.1667, 0.1139], ["N", 0.1667, 0.6667, 0.128], ["N", 0.3333, 1.0, 0.128], ["N", 0.1667, 0.1667, 0.128], ["N", 0.3333, 0.5, 0.128], ["N", 0.5, 0.8333, 0.128], ["N", 0.5, 0.3333, 0.128], ["N", 0.6667, 0.6667, 0.128], ["N", 0.8333, 1.0, 0.128], ["N", 0.6667, 0.1667, 0.128], ["N", 0.8333, 0.5, 0.128], ["N", 0.0, 0.8333, 0.128], ["N", 1.0, 0.3333, 0.128], ["Ga", 0.1667, 0.6667, 0.1709], ["Ga", 0.3333, 1.0, 0.1709], ["Ga", 0.1667, 0.1667, 0.1709], ["Ga", 0.3333, 0.5, 0.1709], ["Ga", 0.5, 0.8333, 0.1709], ["Ga", 0.5, 0.3333, 0.1709], ["Ga", 0.6667, 0.6667, 0.1709], ["Ga", 0.8333, 1.0, 0.1709], ["Ga", 0.6667, 0.1667, 0.1709], ["Ga", 0.8333, 0.5, 0.1709], ["Ga", 0.0, 0.8333, 0.1709], ["Ga", 1.0, 0.3333, 0.1709], ["N", 0.0, 0.5, 0.185], ["N", 0.1667, 0.8333, 0.185], ["N", 0.0, 0.0, 0.185], ["N", 0.1667, 0.3333, 0.185], ["N", 0.3333, 0.6667, 0.185], ["N", 0.3333, 0.1667, 0.185], ["N", 0.5, 0.5, 0.185], ["N", 0.6667, 0.8333, 0.185], ["N", 0.5, 0.0, 0.185], ["N", 0.6667, 0.3333, 0.185], ["N", 0.8333, 0.6667, 0.185], ["N", 0.8333, 0.1667, 0.185], ["Ga", 0.0, 0.5, 0.2279], ["Ga", 0.1667, 0.8333, 0.2279], ["Ga", 0.0, 0.0, 0.2279], ["Ga", 0.1667, 0.3333, 0.2279], ["Ga", 0.3333, 0.6667, 0.2279], ["Ga", 0.3333, 0.1667, 0.2279], ["Ga", 0.5, 0.5, 0.2279], ["Ga", 0.6667, 0.8333, 0.2279], ["Ga", 0.5, 0.0, 0.2279], ["Ga", 0.6667, 0.3333, 0.2279], ["Ga", 0.8333, 0.6667, 0.2279], ["Ga", 0.8333, 0.1667, 0.2279], ["N", 0.1667, 0.6667, 0.2419], ["N", 0.3333, 1.0, 0.2419], ["N", 0.1667, 0.1667, 0.2419], ["N", 0.3333, 0.5, 0.2419], ["N", 0.5, 0.8333, 0.2419], ["N", 0.5, 0.3333, 0.2419], ["N", 0.6667, 0.6667, 0.2419], ["N", 0.8333, 1.0, 0.2419], ["N", 0.6667, 0.1667, 0.2419], ["N", 0.8333, 0.5, 0.2419], ["N", 0.0, 0.8333, 0.2419], ["N", 1.0, 0.3333, 0.2419], ["H", 0.3333, 1.0, 0.2643], ["H", 0.1667, 0.1667, 0.2643], ["H", 0.3333, 0.5, 0.2643], ["H", 0.5, 0.8333, 0.2643], ["H", 0.6667, 0.6667, 0.2643], ["H", 0.6667, 0.1667, 0.2643], ["H", 0.8333, 0.5, 0.2643], ["H", 0.0, 0.8333, 0.2643], ["H", 1.0, 0.3333, 0.2643], ["O", 0.1322, 0.5926, 0.7704], ["Hf", 0.4939, 0.8238, 0.8381], ["Hf", 0.9595, 0.643, 0.6809], ["O", 0.2866, 0.6476, 0.9608], ["Hf", 0.3877, 0.2781, 0.8179], ["O", 0.9487, 0.5177, 0.7172], ["O", 0.3403, 0.197, 0.9589], ["O", 0.7006, 0.9992, 0.7031], ["O", 0.2185, 0.0484, 0.7077], ["O", 0.1464, 0.8328, 0.9574], ["O", 0.9116, 0.1233, 0.8686], ["O", 0.1959, 0.1304, 0.8335], ["O", 0.2999, 0.5128, 0.7434], ["O", 0.5786, 0.709, 0.864], ["N", 0.3453, 0.1962, 0.6544], ["O", 0.9132, 0.014, 0.7564], ["Hf", 0.0993, 0.9531, 0.8069], ["N", 0.6101, 0.4199, 0.8163], ["Hf", 0.7408, 0.7092, 0.8867], ["O", 0.0858, 0.7776, 0.7894], ["La", 0.8461, 0.106, 0.824], ["O", 0.0042, 0.1162, 0.7057], ["O", 0.0113, 0.3039, 0.7495], ["Hf", 0.1943, 0.209, 0.9348], ["Hf", 0.6757, 0.6658, 0.6838], ["O", 0.3754, 0.9563, 0.7344], ["O", 0.3007, 0.7231, 0.8547], ["Hf", 0.8225, 0.1201, 0.7387], ["Hf", 0.1227, 0.4713, 0.9393], ["O", 0.1883, 0.3525, 0.9629], ["O", 0.6387, 0.8059, 0.8135], ["Hf", 0.1906, 0.7003, 0.8129], ["O", 0.7007, 0.1058, 0.903], ["O", 0.1751, 0.0335, 0.7644], ["Hf", 0.6119, 0.1835, 0.8719], ["O", 0.0562, 0.2815, 0.9151], ["Hf", 0.1654, 0.4122, 0.7795], ["O", 0.9531, 0.7385, 0.8962], ["Hf", 0.8122, 0.4787, 0.8414], ["O", 0.3661, 0.3206, 0.7104], ["Hf", 0.9901, 0.6509, 0.7542], ["N", 0.0238, 0.5673, 0.8425], ["O", 0.8494, 0.72, 0.9598], ["La", 0.1863, 0.4434, 0.8559], ["Hf", 0.7593, 0.8304, 0.7762], ["O", 0.3466, 0.3216, 0.9075], ["Hf", 0.6458, 0.2949, 0.7887], ["O", 0.3214, 0.3454, 0.7807], ["Hf", 0.245, 0.0404, 0.8713], ["O", 0.0061, 0.5143, 0.6587], ["O", 0.655, 0.2934, 0.6531], ["Hf", 0.7406, 0.3645, 0.7267], ["O", 0.6857, 0.8189, 0.6549], ["O", 0.4374, 0.1713, 0.8534], ["O", 0.5354, 0.5088, 0.656], ["O", 0.807, 0.1402, 0.9556], ["Hf", 0.4627, 0.4753, 0.7467], ["O", 0.6608, 0.9276, 0.7598], ["N", 0.1728, 0.6197, 0.9079], ["O", 0.8854, 0.7663, 0.7563], ["Hf", 0.1144, 0.7153, 0.8767], ["Hf", 0.2908, 0.8088, 0.9359], ["O", 0.526, 0.1938, 0.9101], ["Hf", 0.0216, 0.9441, 0.7306], ["O", 0.6431, 0.317, 0.9597], ["O", 0.1699, 0.3421, 0.6599], ["O", 0.7194, 0.5089, 0.6987], ["O", 0.7516, 0.2787, 0.8236], ["Hf", 0.264, 0.8746, 0.6954], ["O", 0.2755, 0.7062, 0.7033], ["La", 0.1102, 0.4452, 0.7039], ["O", 0.8255, 0.2618, 0.705], ["Hf", 0.6452, 0.1268, 0.6792], ["O", 0.7565, 0.3791, 0.8774], ["O", 0.5891, 0.6171, 0.7783], ["O", 0.8138, 0.4728, 0.7672], ["O", 0.6042, 0.0187, 0.8485], ["La", 0.4216, 0.7775, 0.7497], ["Hf", 0.5213, 0.3757, 0.9316], ["O", 0.826, 0.8888, 0.9123], ["O", 0.2723, 0.9049, 0.8987], ["O", 0.8013, 0.1262, 0.6522], ["Hf", 0.8742, 0.0945, 0.9105], ["O", 0.5545, 0.3479, 0.7506], ["Hf", 0.516, 0.3276, 0.6777], ["O", 0.7117, 0.2018, 0.758], ["O", 0.3972, 0.4438, 0.8391], ["O", 0.9758, 0.4696, 0.9611], ["O", 0.8499, 0.8385, 0.7001], ["O", 0.5563, 0.638, 0.7181], ["Hf", 0.9884, 0.856, 0.9339], ["O", 0.1391, 0.806, 0.6577], ["O", 0.6432, 0.5355, 0.9057], ["O", 0.5127, 0.4976, 0.961], ["Hf", 0.1938, 0.1872, 0.6797], ["O", 0.2656, 0.5582, 0.8119], ["N", 0.0685, 0.7822, 0.716], ["Hf", 0.8477, 0.9942, 0.6756], ["O", 0.0237, 0.031, 0.9583], ["O", 0.0577, 0.2991, 0.8152], ["Hf", 0.5873, 0.5945, 0.8256], ["O", 0.8347, 0.6721, 0.6537], ["O", 0.4682, 0.9762, 0.6588], ["Hf", 0.3785, 0.1377, 0.742], ["O", 0.4353, 0.157, 0.7878], ["N", 0.4706, 0.9615, 0.9566], ["O", 0.1187, 0.0438, 0.9047], ["N", 0.5469, 0.2012, 0.7066], ["O", 0.7737, 0.6464, 0.8467], ["N", 0.1616, 0.8763, 0.8434], ["Hf", 0.6276, 0.1418, 0.9416], ["O", 0.0261, 0.0366, 0.6529], ["O", 0.3965, 0.8345, 0.8009], ["O", 0.9084, 0.9209, 0.8096]]}, "structure_after_r2scan": {"lattice_angstrom": [[9.567, 5.524, 0.0], [-9.567, 5.524, 0.0], [0.0, 0.0, 45.588]], "sites_fractional": [["Ga", 1.0, 0.4985, 0.6185], ["Ga", 0.1651, 0.833, 0.6178], ["Ga", 0.008, 0.0042, 0.6133], ["Ga", 0.1665, 0.3327, 0.619], ["Ga", 0.3343, 0.6662, 0.6093], ["Ga", 0.3366, 0.1696, 0.6153], ["Ga", 0.5061, 0.4997, 0.6159], ["Ga", 0.6707, 0.8312, 0.6149], ["Ga", 0.494, 0.9969, 0.618], ["Ga", 0.6688, 0.3293, 0.6137], ["Ga", 0.8342, 0.6671, 0.6139], ["Ga", 0.8318, 0.1633, 0.6132], ["N", 0.1667, 0.666, 0.6023], ["N", 0.3306, 0.9971, 0.6022], ["N", 0.1714, 0.1737, 0.6005], ["N", 0.3354, 0.4985, 0.603], ["N", 0.5026, 0.834, 0.6024], ["N", 0.5049, 0.3356, 0.6004], ["N", 0.6672, 0.6656, 0.6003], ["N", 0.8359, 0.9973, 0.6004], ["N", 0.662, 0.1588, 0.6006], ["N", 0.8368, 0.4992, 0.6016], ["N", 0.003, 0.834, 0.6011], ["N", 0.0019, 0.3345, 0.6028], ["Ga", 0.1645, 0.6667, 0.5586], ["Ga", 0.3329, 0.9996, 0.5593], ["Ga", 0.1677, 0.1683, 0.5585], ["Ga", 0.3333, 0.4974, 0.5587], ["Ga", 0.5021, 0.8358, 0.5584], ["Ga", 0.5006, 0.3335, 0.5583], ["Ga", 0.6667, 0.6662, 0.5582], ["Ga", 0.834, 0.9996, 0.5581], ["Ga", 0.6653, 0.1652, 0.5583], ["Ga", 0.8339, 0.4996, 0.5588], ["Ga", 0.0008, 0.8337, 0.5585], ["Ga", 0.0011, 0.3342, 0.5595], ["N", 0.0, 0.5, 0.5445], ["N", 0.1667, 0.8333, 0.5445], ["N", 0.0, 0.0, 0.5445], ["N", 0.1667, 0.3333, 0.5445], ["N", 0.3333, 0.6667, 0.5445], ["N", 0.3333, 0.1667, 0.5445], ["N", 0.5, 0.5, 0.5445], ["N", 0.6667, 0.8333, 0.5445], ["N", 0.5, 0.0, 0.5445], ["N", 0.6667, 0.3333, 0.5445], ["N", 0.8333, 0.6667, 0.5445], ["N", 0.8333, 0.1667, 0.5445], ["Ga", 0.0, 0.5, 0.5015], ["Ga", 0.1667, 0.8333, 0.5015], ["Ga", 0.0, 0.0, 0.5015], ["Ga", 0.1667, 0.3333, 0.5015], ["Ga", 0.3333, 0.6667, 0.5015], ["Ga", 0.3333, 0.1667, 0.5015], ["Ga", 0.5, 0.5, 0.5015], ["Ga", 0.6667, 0.8333, 0.5015], ["Ga", 0.5, 0.0, 0.5015], ["Ga", 0.6667, 0.3333, 0.5015], ["Ga", 0.8333, 0.6667, 0.5015], ["Ga", 0.8333, 0.1667, 0.5015], ["N", 0.1667, 0.6667, 0.4875], ["N", 0.3333, 1.0, 0.4875], ["N", 0.1667, 0.1667, 0.4875], ["N", 0.3333, 0.5, 0.4875], ["N", 0.5, 0.8333, 0.4875], ["N", 0.5, 0.3333, 0.4875], ["N", 0.6667, 0.6667, 0.4875], ["N", 0.8333, 1.0, 0.4875], ["N", 0.6667, 0.1667, 0.4875], ["N", 0.8333, 0.5, 0.4875], ["N", 0.0, 0.8333, 0.4875], ["N", 1.0, 0.3333, 0.4875], ["Ga", 0.1667, 0.6667, 0.4445], ["Ga", 0.3333, 1.0, 0.4445], ["Ga", 0.1667, 0.1667, 0.4445], ["Ga", 0.3333, 0.5, 0.4445], ["Ga", 0.5, 0.8333, 0.4445], ["Ga", 0.5, 0.3333, 0.4445], ["Ga", 0.6667, 0.6667, 0.4445], ["Ga", 0.8333, 1.0, 0.4445], ["Ga", 0.6667, 0.1667, 0.4445], ["Ga", 0.8333, 0.5, 0.4445], ["Ga", 0.0, 0.8333, 0.4445], ["Ga", 1.0, 0.3333, 0.4445], ["N", 0.0, 0.5, 0.4305], ["N", 0.1667, 0.8333, 0.4305], ["N", 0.0, 0.0, 0.4305], ["N", 0.1667, 0.3333, 0.4305], ["N", 0.3333, 0.6667, 0.4305], ["N", 0.3333, 0.1667, 0.4305], ["N", 0.5, 0.5, 0.4305], ["N", 0.6667, 0.8333, 0.4305], ["N", 0.5, 0.0, 0.4305], ["N", 0.6667, 0.3333, 0.4305], ["N", 0.8333, 0.6667, 0.4305], ["N", 0.8333, 0.1667, 0.4305], ["Ga", 0.0, 0.5, 0.3876], ["Ga", 0.1667, 0.8333, 0.3876], ["Ga", 0.0, 0.0, 0.3876], ["Ga", 0.1667, 0.3333, 0.3876], ["Ga", 0.3333, 0.6667, 0.3876], ["Ga", 0.3333, 0.1667, 0.3876], ["Ga", 0.5, 0.5, 0.3876], ["Ga", 0.6667, 0.8333, 0.3876], ["Ga", 0.5, 0.0, 0.3876], ["Ga", 0.6667, 0.3333, 0.3876], ["Ga", 0.8333, 0.6667, 0.3876], ["Ga", 0.8333, 0.1667, 0.3876], ["N", 0.1667, 0.6667, 0.3735], ["N", 0.3333, 1.0, 0.3735], ["N", 0.1667, 0.1667, 0.3735], ["N", 0.3333, 0.5, 0.3735], ["N", 0.5, 0.8333, 0.3735], ["N", 0.5, 0.3333, 0.3735], ["N", 0.6667, 0.6667, 0.3735], ["N", 0.8333, 1.0, 0.3735], ["N", 0.6667, 0.1667, 0.3735], ["N", 0.8333, 0.5, 0.3735], ["N", 0.0, 0.8333, 0.3735], ["N", 1.0, 0.3333, 0.3735], ["H", 0.3333, 1.0, 0.3512], ["H", 0.1667, 0.1667, 0.3512], ["H", 0.3333, 0.5, 0.3512], ["H", 0.5, 0.8333, 0.3512], ["H", 0.6667, 0.6667, 0.3512], ["H", 0.6667, 0.1667, 0.3512], ["H", 0.8333, 0.5, 0.3512], ["H", 0.0, 0.8333, 0.3512], ["H", 1.0, 0.3333, 0.3512], ["Ga", 0.9942, 0.4987, 0.0003], ["Ga", 0.162, 0.8342, 0.9997], ["Ga", 0.0037, 0.0054, 0.9993], ["Ga", 0.1692, 0.3363, 0.0027], ["Ga", 0.3274, 0.6626, 0.0006], ["Ga", 0.3357, 0.171, 0.9991], ["Ga", 0.4979, 0.4988, 0.9999], ["Ga", 0.6653, 0.8327, 0.0063], ["Ga", 0.4927, 0.9935, 0.9978], ["Ga", 0.664, 0.3358, 0.0003], ["Ga", 0.8333, 0.6727, 0.9984], ["Ga", 0.8333, 0.1674, 0.9969], ["N", 0.1621, 0.6678, 0.0143], ["N", 0.3309, 0.0003, 0.0131], ["N", 0.1681, 0.1682, 0.0147], ["N", 0.3355, 0.5036, 0.0154], ["N", 0.4966, 0.8306, 0.014], ["N", 0.4991, 0.3338, 0.0151], ["N", 0.6662, 0.6671, 0.0145], ["N", 0.8338, 0.0017, 0.0129], ["N", 0.6645, 0.1642, 0.0124], ["N", 0.8301, 0.5043, 0.0135], ["N", 0.0, 0.8381, 0.0142], ["N", 0.9964, 0.3307, 0.0141], ["Ga", 0.1655, 0.667, 0.0568], ["Ga", 0.3329, 0.0004, 0.0561], ["Ga", 0.1676, 0.1667, 0.057], ["Ga", 0.3343, 0.5008, 0.0574], ["Ga", 0.498, 0.8332, 0.0573], ["Ga", 0.4996, 0.3329, 0.057], ["Ga", 0.6668, 0.6649, 0.0573], ["Ga", 0.8355, 0.0024, 0.0569], ["Ga", 0.6664, 0.1661, 0.0557], ["Ga", 0.8327, 0.5007, 0.0564], ["Ga", 0.0003, 0.8339, 0.0566], ["Ga", 0.999, 0.3326, 0.0567], ["N", 0.0, 0.5, 0.071], ["N", 0.1667, 0.8333, 0.071], ["N", 0.0, 0.0, 0.071], ["N", 0.1667, 0.3333, 0.071], ["N", 0.3333, 0.6667, 0.071], ["N", 0.3333, 0.1667, 0.071], ["N", 0.5, 0.5, 0.071], ["N", 0.6667, 0.8333, 0.071], ["N", 0.5, 0.0, 0.071], ["N", 0.6667, 0.3333, 0.071], ["N", 0.8333, 0.6667, 0.071], ["N", 0.8333, 0.1667, 0.071], ["Ga", 0.0, 0.5, 0.1139], ["Ga", 0.1667, 0.8333, 0.1139], ["Ga", 0.0, 0.0, 0.1139], ["Ga", 0.1667, 0.3333, 0.1139], ["Ga", 0.3333, 0.6667, 0.1139], ["Ga", 0.3333, 0.1667, 0.1139], ["Ga", 0.5, 0.5, 0.1139], ["Ga", 0.6667, 0.8333, 0.1139], ["Ga", 0.5, 0.0, 0.1139], ["Ga", 0.6667, 0.3333, 0.1139], ["Ga", 0.8333, 0.6667, 0.1139], ["Ga", 0.8333, 0.1667, 0.1139], ["N", 0.1667, 0.6667, 0.128], ["N", 0.3333, 1.0, 0.128], ["N", 0.1667, 0.1667, 0.128], ["N", 0.3333, 0.5, 0.128], ["N", 0.5, 0.8333, 0.128], ["N", 0.5, 0.3333, 0.128], ["N", 0.6667, 0.6667, 0.128], ["N", 0.8333, 1.0, 0.128], ["N", 0.6667, 0.1667, 0.128], ["N", 0.8333, 0.5, 0.128], ["N", 0.0, 0.8333, 0.128], ["N", 1.0, 0.3333, 0.128], ["Ga", 0.1667, 0.6667, 0.1709], ["Ga", 0.3333, 1.0, 0.1709], ["Ga", 0.1667, 0.1667, 0.1709], ["Ga", 0.3333, 0.5, 0.1709], ["Ga", 0.5, 0.8333, 0.1709], ["Ga", 0.5, 0.3333, 0.1709], ["Ga", 0.6667, 0.6667, 0.1709], ["Ga", 0.8333, 1.0, 0.1709], ["Ga", 0.6667, 0.1667, 0.1709], ["Ga", 0.8333, 0.5, 0.1709], ["Ga", 0.0, 0.8333, 0.1709], ["Ga", 1.0, 0.3333, 0.1709], ["N", 0.0, 0.5, 0.185], ["N", 0.1667, 0.8333, 0.185], ["N", 0.0, 0.0, 0.185], ["N", 0.1667, 0.3333, 0.185], ["N", 0.3333, 0.6667, 0.185], ["N", 0.3333, 0.1667, 0.185], ["N", 0.5, 0.5, 0.185], ["N", 0.6667, 0.8333, 0.185], ["N", 0.5, 0.0, 0.185], ["N", 0.6667, 0.3333, 0.185], ["N", 0.8333, 0.6667, 0.185], ["N", 0.8333, 0.1667, 0.185], ["Ga", 0.0, 0.5, 0.2279], ["Ga", 0.1667, 0.8333, 0.2279], ["Ga", 0.0, 0.0, 0.2279], ["Ga", 0.1667, 0.3333, 0.2279], ["Ga", 0.3333, 0.6667, 0.2279], ["Ga", 0.3333, 0.1667, 0.2279], ["Ga", 0.5, 0.5, 0.2279], ["Ga", 0.6667, 0.8333, 0.2279], ["Ga", 0.5, 0.0, 0.2279], ["Ga", 0.6667, 0.3333, 0.2279], ["Ga", 0.8333, 0.6667, 0.2279], ["Ga", 0.8333, 0.1667, 0.2279], ["N", 0.1667, 0.6667, 0.2419], ["N", 0.3333, 1.0, 0.2419], ["N", 0.1667, 0.1667, 0.2419], ["N", 0.3333, 0.5, 0.2419], ["N", 0.5, 0.8333, 0.2419], ["N", 0.5, 0.3333, 0.2419], ["N", 0.6667, 0.6667, 0.2419], ["N", 0.8333, 1.0, 0.2419], ["N", 0.6667, 0.1667, 0.2419], ["N", 0.8333, 0.5, 0.2419], ["N", 0.0, 0.8333, 0.2419], ["N", 1.0, 0.3333, 0.2419], ["H", 0.3333, 1.0, 0.2643], ["H", 0.1667, 0.1667, 0.2643], ["H", 0.3333, 0.5, 0.2643], ["H", 0.5, 0.8333, 0.2643], ["H", 0.6667, 0.6667, 0.2643], ["H", 0.6667, 0.1667, 0.2643], ["H", 0.8333, 0.5, 0.2643], ["H", 0.0, 0.8333, 0.2643], ["H", 1.0, 0.3333, 0.2643], ["O", 0.133, 0.5917, 0.7713], ["Hf", 0.4975, 0.825, 0.8385], ["Hf", 0.9625, 0.6458, 0.6813], ["O", 0.2907, 0.6517, 0.961], ["Hf", 0.3914, 0.2809, 0.8183], ["O", 0.9525, 0.5218, 0.7175], ["O", 0.343, 0.1987, 0.9592], ["O", 0.7032, 0.0021, 0.7033], ["O", 0.2201, 0.0515, 0.7081], ["O", 0.1516, 0.8364, 0.9576], ["O", 0.9199, 0.1276, 0.8684], ["O", 0.1994, 0.1329, 0.8336], ["O", 0.3046, 0.5181, 0.7438], ["O", 0.5825, 0.7128, 0.8646], ["N", 0.3475, 0.196, 0.6551], ["O", 0.9164, 0.0172, 0.757], ["Hf", 0.1029, 0.9555, 0.8069], ["N", 0.6137, 0.4232, 0.8167], ["Hf", 0.7452, 0.7137, 0.8869], ["O", 0.0967, 0.7847, 0.7889], ["La", 0.848, 0.1066, 0.8238], ["O", 0.0068, 0.1186, 0.7058], ["O", 0.0166, 0.3066, 0.7494], ["Hf", 0.1993, 0.2133, 0.9347], ["Hf", 0.6779, 0.6679, 0.6841], ["O", 0.3791, 0.961, 0.7346], ["O", 0.3043, 0.7282, 0.8552], ["Hf", 0.8262, 0.1232, 0.739], ["Hf", 0.1281, 0.476, 0.9389], ["O", 0.1932, 0.3566, 0.9631], ["O", 0.6442, 0.8103, 0.8138], ["Hf", 0.1955, 0.7035, 0.813], ["O", 0.7092, 0.1127, 0.9028], ["O", 0.1787, 0.0392, 0.7645], ["Hf", 0.6186, 0.1887, 0.8712], ["O", 0.0616, 0.2866, 0.9151], ["Hf", 0.1689, 0.4157, 0.7798], ["O", 0.9567, 0.7414, 0.8966], ["Hf", 0.8169, 0.4824, 0.8415], ["O", 0.3686, 0.3229, 0.7102], ["Hf", 0.9948, 0.6544, 0.7547], ["N", 0.0293, 0.5686, 0.843], ["O", 0.8544, 0.7265, 0.9603], ["La", 0.1861, 0.4438, 0.8561], ["Hf", 0.7626, 0.8322, 0.7766], ["O", 0.3524, 0.3264, 0.908], ["Hf", 0.6501, 0.2989, 0.789], ["O", 0.3244, 0.349, 0.7811], ["Hf", 0.2473, 0.0437, 0.8711], ["O", 0.0089, 0.5175, 0.6587], ["O", 0.6581, 0.2967, 0.6534], ["Hf", 0.7453, 0.3686, 0.7271], ["O", 0.6886, 0.8216, 0.6551], ["O", 0.4406, 0.1729, 0.8538], ["O", 0.5369, 0.5112, 0.6561], ["O", 0.8108, 0.1437, 0.9561], ["Hf", 0.4658, 0.4777, 0.7472], ["O", 0.6647, 0.9306, 0.7602], ["N", 0.1801, 0.6262, 0.9083], ["O", 0.8914, 0.7703, 0.7572], ["Hf", 0.1173, 0.7181, 0.8766], ["Hf", 0.2962, 0.813, 0.9355], ["O", 0.534, 0.2003, 0.9099], ["Hf", 0.025, 0.9482, 0.7311], ["O", 0.6471, 0.3184, 0.96], ["O", 0.1723, 0.3442, 0.66], ["O", 0.723, 0.5124, 0.6987], ["O", 0.751, 0.2795, 0.8248], ["Hf", 0.2654, 0.8786, 0.6962], ["O", 0.2757, 0.7094, 0.7037], ["La", 0.115, 0.4497, 0.7048], ["O", 0.8289, 0.265, 0.7053], ["Hf", 0.6494, 0.1305, 0.6795], ["O", 0.7629, 0.3848, 0.8778], ["O", 0.5924, 0.6198, 0.7785], ["O", 0.8176, 0.477, 0.7676], ["O", 0.6091, 0.0192, 0.8491], ["La", 0.4264, 0.7819, 0.7499], ["Hf", 0.5279, 0.3792, 0.9313], ["O", 0.8298, 0.8921, 0.9127], ["O", 0.274, 0.9098, 0.8992], ["O", 0.8058, 0.1291, 0.6524], ["Hf", 0.8803, 0.0982, 0.9099], ["O", 0.5583, 0.3513, 0.7508], ["Hf", 0.5192, 0.3306, 0.6781], ["O", 0.7186, 0.2064, 0.7586], ["O", 0.4022, 0.4457, 0.84], ["O", 0.9808, 0.4734, 0.9609], ["O", 0.8512, 0.8399, 0.7005], ["O", 0.56, 0.6398, 0.7184], ["Hf", 0.9927, 0.8599, 0.9339], ["O", 0.1424, 0.8091, 0.658], ["O", 0.6496, 0.5416, 0.9065], ["O", 0.5177, 0.4989, 0.9612], ["Hf", 0.1958, 0.189, 0.68], ["O", 0.271, 0.5609, 0.8123], ["N", 0.0711, 0.7856, 0.7164], ["Hf", 0.8499, 0.9961, 0.6762], ["O", 0.0298, 0.0351, 0.9588], ["O", 0.0589, 0.3029, 0.8153], ["Hf", 0.5912, 0.5976, 0.8261], ["O", 0.8375, 0.674, 0.6538], ["O", 0.4739, 0.979, 0.6587], ["Hf", 0.3806, 0.1412, 0.7424], ["O", 0.4397, 0.1616, 0.7881], ["N", 0.4768, 0.9655, 0.9565], ["O", 0.1211, 0.0481, 0.9051], ["N", 0.5519, 0.2056, 0.7067], ["O", 0.777, 0.6483, 0.8472], ["N", 0.1632, 0.8786, 0.8436], ["Hf", 0.6332, 0.1455, 0.9409], ["O", 0.0277, 0.0382, 0.6531], ["O", 0.401, 0.8355, 0.8012], ["O", 0.9126, 0.9232, 0.81]]}, "definitions": "The barrier for holes is the channel's valence edge less the insulator's, and that for electrons is the insulator's conduction edge less the channel's. By our own rule, the glass's valence edge passes over one filled level for every 20 anions, which in oxides usually puts it 0.2 to 0.7 eV under the highest, and with nitrogen can put it further. Its conduction edge passes over up to as many empty levels that are spread over fewer than ten atoms.", "run_times": ["r²SCAN and HSE06 on the channel's crystal (4 atoms): 11 s on 16 vCPUs (Intel Xeon).", "melt, quench and vibrations of the glass with PET-MAD, 6 runs (100 atoms): 1,601 to 2,308 s each on 4 vCPUs (AMD EPYC).", "r²SCAN relaxation of the glass in the DFT code, 6 runs (100 atoms): 247 to 992 s each on 16 vCPUs (Intel Xeon).", "levels of the glass in the DFT code, once with HSE06 and twice with dielectric-dependent PBE0, 6 runs (100 atoms): 444 to 2,434 s each on 16 vCPUs (AMD EPYC, Intel Xeon).", "melt and quench of the insulator on the channel with PET-MAD, 10 runs (282 atoms): 756 to 1,665 s each on 16 vCPUs (AMD EPYC, Intel Xeon).", "r²SCAN relaxation of the stack in the DFT code, 10 runs (372 atoms): 411 to 921 s each on 16 vCPUs (AMD EPYC, Intel Xeon)."]}